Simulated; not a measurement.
{"formula": "Ba2CaWO6", "space_group": "I4/m", "property": "quasiparticle band gap", "method": {"name": "G₀W₀ from r²SCAN, without phonons or spin–orbit coupling, but for the values that name the coupling", "program": "dft", "known_error": "In our tests on 47 oxides of early transition metals, G₀W₀ from r²SCAN was nearly always too wide: by 0.3 eV on average against ten band gaps, and by 1.2 against 37 edges of absorption. With Ti, V or Cr that is probably partly because our basis is incomplete."}, "notes": ["For the gap with spin–orbit coupling, each band edge is moved as the coupling moves it in r²SCAN.", "Excitons absorb light below this gap: by some tens of meV in a covalent semiconductor, by up to several tenths of an eV in an oxide, and by 1 to 4 eV where molecular ions or separate groups, such as NO₂⁻ or VO₄³⁻, hold them.", "The DFT code gives the quasiparticle levels, and our own scripts extrapolate them in plane waves and k-points and interpolate them onto a denser mesh of k-points.", "Coordinates of k are in the reciprocal axes of the conventional cell."], "structure": {"cell": {"a": 5.928, "c": 8.44}, "sites": [["Ba", "4d", 0, 0.5, 0.25], ["Ca", "2a", 0, 0, 0], ["W", "2b", 0, 0, 0.5], ["O", "4e", 0, 0, 0.2716], ["O", "8h", 0.2442, 0.2998, 0]], "relaxed_in": "r²SCAN", "starting_structure": "a measured one from the Crystallography Open Database"}, "values": {"band_gap_eV": 4.79, "gap_type": "indirect, but nearly direct", "valence_top_at": "zone-boundary point k = (0, 0, 1)", "conduction_bottom_at": "zone-boundary point k = (0.5, 0.5, 0)", "least_direct_gap_eV": 4.8, "least_direct_gap_at": "zone-boundary point k = (0.5, 0.5, 0)", "numerical_error_eV": 0.07, "quasiparticle_weight_at_valence_top": 0.75, "quasiparticle_weight_at_conduction_bottom": 0.81, "gap_between_the_same_states_in_r²SCAN_eV": 3.34, "gap_between_the_same_states_with_bare_exchange_eV": 13.3, "band_gap_with_spin_orbit_eV": 4.77, "least_direct_gap_with_spin_orbit_eV": 4.79}, "measured": ["Measured: band gap 3.6 eV (powder, diffuse reflectance).", "Measured: optical gap 3.6 eV (at room temperature, from the onset of optical absorption)."], "ground_state": {"method": "r²SCAN", "program": "dft", "energy_above_hull_meV_per_atom": 0, "band_gap_eV": 3.34, "band_gap_with_spin_orbit_eV": 3.32, "magnetic_order": "none"}, "notes_on_the_results": {"notes": ["Other k-points, in another valley or along a flat band, lie so near an edge in energy that whether the gap is direct is too close to tell. Taken at face value, the valence band is 0.02 eV lower at the zone-boundary point k = (0.5, 0.5, 0) than at the zone-boundary point k = (0, 0, 1), and the conduction band is 0.04 eV higher at the zone-boundary point k = (0, 0, 1) than at the zone-boundary point k = (0.5, 0.5, 0).", "On 27 k-points, with the screening and the empty bands cut off at 100 eV, G₀W₀'s gap is an unconverged 4.58 eV. Extrapolating the mesh, from 16 and 27 points, changes that by 0.00 eV. Extrapolating the basis, by runs with harder PAW files and cutoffs of up to 260 eV on a coarser mesh, and by a remainder that is fitted to higher cutoffs in small cells, changes it by +0.21 eV. The numerical error is about ±0.07 eV, mostly from the basis.", "Spin–orbit coupling changes r²SCAN's gap by under 0.02 eV."]}, "run_times": {"this_property": ["G₀W₀@r²SCAN quasiparticle energies with their ground state, 6 runs (10 atoms): from 9 s (4 k-points, 377 bands, 100 eV screening cutoff) to 52 s (4 k-points, 1,459 bands, 260 eV screening cutoff) on 4 vCPUs (AMD EPYC), summing to 2.2 min.", "r²SCAN single point with band energies (10 atoms, 4×4×4 k-mesh, bands at 7 k-points): 9 s on 4 vCPUs (AMD EPYC).", "r²SCAN+SOC single point with band energies (10 atoms, 4×4×4 k-mesh, with a search for the band edges over many further k-points): 10 s on 16 vCPUs (AMD EPYC).", "Together these used 12 vCPU-minutes."]}}